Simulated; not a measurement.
{"formula": "AgZn2MnS4", "space_group": "I-42m", "property": "optical response and colour of a metal", "method": {"name": "r²SCAN", "program": "dft", "known_error": "In our tests on 21 metals, its reflectance near 633 nm missed the measured one by 4 percentage points in the median, but by 19 to 28 in copper, TiN and AuAl₂, and in an earlier test by 38 in VN."}, "notes": ["The spectrum is that of independent particles, without local fields or spin–orbit coupling. The free electrons' damping isn't calculated, but taken as 0.1 eV. The transitions between bands are smeared by 0.1 eV, and their lifetimes, which would smooth peaks and dips, are left out.", "A reflectance is a flat surface's at normal incidence, and the colour is that of its mirror reflection in daylight. They and ε are means over polarisations. The film is free-standing and has that mean ε, and the sunlight is AM1.5G. The sphere is far smaller than the wavelength, and a value for a range is a mean over photon energy. The dip is the lowest clear local minimum from 390 to 750 nm, and its place is only rough.", "These are the figures of the magnetic order that is given, and can change much with that order. The plasma energy and colour can be far off if the moments are false.", "The lowest plasmon is taken as the first energy at which ε₁ rises through zero with an ε₂ under 2, or under 5 if that zero is sharp. The strongest peak of energy loss can lie far higher.", "The remaining notes are on the crystal's structure and ground state.", "Without a U, r²SCAN can turn an insulating sulfide or selenide with moments into a metal, as r²SCAN did GaV₄S₈ in our tests, though most such metals had no gap in HSE06 either.", "r²SCAN can give a metal moments that are too large, or that the real one lacks, and can choose the wrong order."], "caution": "The crystal's structure or ground state is in some doubt; see the notes after the results.", "values": {"unscreened_plasma_energy_of_free_electrons_eV": 2.09, "least_unscreened_plasma_energy_over_polarisations_eV": 1.65, "polarisation_of_plasmon_and_onset": "across c", "lowest_plasmon_eV": 1.47, "interband_onset_eV": null, "width_of_clear_window_above_plasmon_eV": 0.0, "reflectance_percent": {"450 nm": 20, "550 nm": 13, "633 nm": 10, "650 nm": 9}, "permittivity_at_633_nm": {"ε1": 3.5, "ε2": 0.59}, "dip_in_reflectance": {"wavelength_nm": 750, "reflectance_percent": 5}, "interband_ε2": {"0.5 eV": 13, "0.75 eV": 8.4, "1 eV": 5.3, "1.25 eV": 3.3, "1.5 eV": 1.4, "2 eV": 0.52, "3 eV": 2.5, "5 eV": 4.4}, "colour_CIELAB": {"L*": 43, "a*": -1, "b*": -14, "C*": 14}, "sunlight_absorbed_by_an_opaque_piece_percent": 76, "daylight_through_a_10_nm_film_percent": 91, "width_of_hyperbolic_range_eV": 0.0, "absorption_of_a_small_sphere_in_water_um2_per_um3": {"400 to 700 nm": 2.8, "700 to 1350 nm": 16}, "mean_interband_ε2_from_800_to_2500_nm": 5.7}, "structure": {"cell": {"a": 5.388, "c": 11.333}, "sites": [["Ag", "2a", 0, 0, 0], ["Zn", "4d", 0, 0.5, 0.25], ["Mn", "2b", 0, 0, 0.5], ["S", "8i", 0.2362, 0.2362, 0.3683]], "relaxed_in": "r²SCAN", "starting_structure": "a calculated one from the Alexandria database"}, "ground_state": {"method": "r²SCAN", "program": "dft", "energy_above_hull_meV_per_atom": 65, "magnetic_order": "ferromagnetic"}, "notes_on_the_results": {"notes": ["The free electrons' plasma energy is 2.09 eV (2.3 across c and 1.7 along c). The plasmon is given for light polarised across c, where the crystal conducts best. With the transitions between bands, the lowest plasmon lies at 1.47 eV, where that polarisation's ε₁ rises through zero and ε₂, with the free electrons' part, is 1.5. By axis, the lowest plasmons are: 1.47 eV across c and none under 8 eV (a zero at 0.85 eV is too damped) along c.", "Up to 8 eV, the mean ε₂ of the transitions between bands has a local peak of 4.5 at 3.6 eV. For light polarised across c, the ε₂ of the transitions between bands is already over 1 at 0.3 eV, the lowest energy that is looked at, so no onset is given. But it falls under 1 higher up. Counting only energies below 5 eV, it stays there longest from 1.57 eV, and that stretch ends at 2.79 eV. It is over 1 at the plasmon, so no clear window, in which it would stay under 1, opens there.", "At 633 nm, depending on the polarisation, it reflects 8% across c and 12% along c, a contrast of 4 points.", "Between 0.5 and 5 eV, a small sphere of it in water absorbs with its most prominent peak at 1.31 eV, where its cross-section for each volume is 26 μm² per μm³ and ε is −1.5 + 2.8i for the polarisation that absorbs most. The sphere's plasmon needs ε₁ near −3.5 and a small ε₂.", "From 0.86 eV to 1.46 eV, ε₁ is negative for one polarisation and positive for another. But to count as hyperbolic it has to be larger in size than ε₂ in both, and no such range is 0.05 eV wide. Within that stretch it comes nearest at 1.24 eV, where ε is −2.0 + 3.5i across c and 1.9 + 3.8i along c.", "The remaining notes are on the crystal's structure and ground state.", "The Mn ions lie on a symmetry axis and, by a rough count from the net moment, may have their d level partly filled. Uniform strains that split it led to no clearly lower state, but no run started from a Jahn–Teller distortion that alternates from ion to ion. So r²SCAN could have missed a gap that needs such a distortion, or an order of the orbitals or charges."]}, "run_times": {"this_property": ["r²SCAN single point with independent-particle optics (8 atoms, 600 k-points, 97 bands, k·p interpolation between the k-points, spin-polarised): 2.3 min on 4 vCPUs (AMD EPYC)."]}}